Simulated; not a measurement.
{"formula": "Rb2NaPuOF5", "space_group": "I4mm", "property": "relaxed structure and formation energy", "method": {"name": "r²SCAN+U (U = 1 eV on Pu)", "program": "dft", "known_error": "On 18 oxides and halides of Np and Pu in our tests, each left out of the fit of its elements' energies, it missed measured formation enthalpies by 0.04 eV per atom on average, but, partly against estimated enthalpies, it put some halides 0.05 to 0.27 too low."}, "notes": ["A learned potential took the relaxation's first steps, and DFT finished it. No distortion of lower symmetry was looked for, except any that an order of spins or orbitals brings, so the crystal may be unstable against one.", "The values with spin–orbit coupling rest on a further run, with no atom moved and the spins started along c. All the others leave it out.", "The hull is built from a list of measured and predicted phases of these elements, in the same method. Most of those were relaxed by a learned potential and then loosely by DFT, which in a few left the potential's cell as it was.", "The energies of the metals with a U, and of O₂, F₂ and Cl₂, each have a shift that is fitted to measured formation enthalpies.", "The density takes Pu's mass number as 244.", "A label such as F1 counts that element's sites, in the structure's order.", "The formation energy is relative to bcc Rb, bcc Na, Pu's fitted energy, O₂'s fitted energy and F₂'s fitted energy.", "Our list of phases has no other structure of this formula, so none was compared.", "The moments on plutonium are the spins alone, without the orbital moment, which opposes the spin and is usually as large or larger. The real moments on plutonium, and their order, may be quite different, or they may vanish.", "Plutonium has no stable isotope, so this crystal is radioactive.", "The formation energy isn't corrected for spin–orbit coupling.", "In our tests on NpO₂ and PuO₂, the gap in r²SCAN+U was 0.9 to 1.4 eV too narrow (against the measured gaps in McCleskey et al., J. Appl. Phys. 113, 013515, 2013).", "With spin–orbit coupling a gap in r²SCAN+U is usually too narrow, so it needn't be nearer the real one than the gap without.", "r²SCAN+U can choose the wrong magnetic order, or give one to a crystal that really has none."], "caution": "Some of these results are doubtful; see the notes after them.", "values": {"formation_energy_eV_per_atom": -3.252, "energy_above_hull_meV_per_atom": 69, "band_gap_eV": 2.26, "gap_is_direct": false, "least_direct_gap_eV": 2.28, "density_g_per_cm3": 5.11, "volume_Å3_per_atom": 17.85, "magnetic_order": "ferromagnetic", "kind_of_order_is_decided_in_this_method": false, "net_moment_μB_per_formula_unit": 4.0, "band_gap_with_spin_orbit_eV": 2.09, "dimensions_of_bonding": 3, "is_polar": true, "nearest_neighbours_Å": {"Pu–O": 1.94, "Pu–F": 2.24, "Na–F": 2.26, "Rb–F": 3.13}, "neighbours": {"Rb": "10 F (4 at 3.13, 4 at 3.17 and 2 at 3.18 Å) and 2 O at 3.19 Å [RbF₁₀O₂ cuboctahedron]", "Na": "5 F (4 at 2.26 and 1 at 2.34 Å) and 1 O at 2.32 Å [NaF₅O octahedron]", "Pu": "1 O at 1.94 Å and 5 F at 2.24 Å [PuOF₅ octahedron, uneven bonds]", "O": "1 Pu at 1.94 Å, 1 Na at 2.32 Å and 4 Rb at 3.19 Å", "F1": "1 Pu at 2.24 Å, 1 Na at 2.34 Å and 4 Rb at 3.18 Å", "F2": "1 Pu at 2.24 Å, 1 Na at 2.26 Å and 4 Rb (2 at 3.13 and 2 at 3.17 Å)"}, "shortest_distances_of_other_pairs_Å": {"Rb–Na": 3.82, "Rb–Pu": 3.83}, "lowest_mixture_of_other_formulas": [{"formula": "Rb2PuF6", "space_group": "P-62m", "share_of_atoms": 0.45, "formation_energy_eV_per_atom": -3.578, "structure_is_by_analogy": true}, {"formula": "NaF", "space_group": "Fm-3m", "share_of_atoms": 0.2, "formation_energy_eV_per_atom": -2.962, "structure_is_from": "the Materials Project"}, {"formula": "RbF", "space_group": "Fm-3m", "share_of_atoms": 0.2, "formation_energy_eV_per_atom": -2.881, "structure_is_from": "the Materials Project"}, {"formula": "PuO2", "space_group": "Fm-3m", "share_of_atoms": 0.15, "formation_energy_eV_per_atom": -3.613, "structure_is_from": "the Materials Project"}], "energy_above_that_mixture_meV_per_atom": 69}, "structure": {"cell": {"a": 6.357, "c": 8.833}, "sites": [["Rb", "4b", 0, 0.5, 0], ["Na", "2a", 0, 0, 0.24], ["Pu", "2a", 0, 0, 0.7582], ["O", "2a", 0, 0, 0.9773], ["F", "2a", 0, 0, 0.5048], ["F", "8c", 0.2509, 0.2509, 0.2465]], "relaxed_in": "r²SCAN+U (U = 1 eV on Pu)", "before_relaxation": {"source": "a calculated one from the Open Quantum Materials Database", "left_out_as_compressed": true, "compared_with": "the relaxed cell, which is over 3% larger"}}, "notes_on_the_results": {"notes": ["The lowest orders that were compared lie within 1 meV per magnetic atom of each other, so in this method the crystal would order only below about 10 K, if at all, unless other pairs of spins couple more strongly.", "Through its 1 O and 5 F, Na shares corners with 6 Pu. Through its 1 O and 5 F, Pu shares corners with 6 Na. That count leaves out Rb.", "The magnetic order is undecided, since the lowest states are too close to rank with confidence.", "An order of the f orbitals strains the crystal by up to 1.3% and shifts atoms by up to 0.07 Å, which is averaged out in the structure that is given.", "Occupations of the f shells' natural orbitals, out of 1 for each spin, with U = 1 eV on Pu: Pu, majority 0.99 × 3, 0.98, 0.27, 0.15, 0.09 and minority 0.16, 0.10, 0.09, 0.04 × 2, 0.02, 0.00. These 5f orbitals are found without spin–orbit coupling, which would mix them, so the real states are combinations of them.", "The electrons with a U may settle in several states, and this is the lowest that a search found in this cell. The orbitals with a U have less symmetry than the starting structure, and the atoms were free to follow. An order of f orbitals can distort a crystal far more here than it really does.", "The band gap is indirect, from a point near k = (0.33, 0, 0) to the zone-boundary point k = (0.5, 0, 0.5). Both edges of the gap belong to the majority spin. The least direct gap within one spin lies at a point near k = (0.63, 0, 0). Here k is in the reciprocal axes of the conventional cell."]}, "run_times": {"relaxation_and_ground_state": ["The learned potential PET-OMat, first guess at the structure, which DFT may not use (10 atoms): 14 s on 4 vCPUs (AMD EPYC).", "r²SCAN+U single point, 14 runs (spin-polarised): from 11 s (10 atoms, 45 k-points, light settings) to 36 s (20 atoms, 32 k-points, light settings) on 4 vCPUs (AMD EPYC), summing to 4.6 min.", "r²SCAN+U search for the lowest filling of the orbitals, 3 runs (10 atoms, 16 k-points, spin-polarised, light settings): 7 to 35 s each on 4 vCPUs (AMD EPYC), summing to 53 s.", "r²SCAN+U relaxation (10 atoms, 75 k-points, spin-polarised, 8 steps): 79 s on 4 vCPUs (AMD EPYC).", "r²SCAN+U relaxation, 4 runs (spin-polarised): from 20 s (10 atoms, 4×4×4 k-mesh, 5 steps) to 1.7 min (20 atoms, 108 k-points, 2 steps) on 16 vCPUs, summing to 3.0 min.", "r²SCAN+U single point with band energies, 2 runs (10 atoms, 6×6×6 k-mesh, spin-polarised): 20 s (bands at 78 k-points) and 91 s (bands at 29 k-points) on 16 vCPUs.", "r²SCAN+U single point with band energies (10 atoms, 45 k-points, bands at 18 k-points, spin-polarised): 31 s on 4 vCPUs (AMD EPYC).", "r²SCAN+U+SOC single point with band energies, 2 runs (10 atoms, 45 k-points): 24 s (bands at 18 k-points) and 3.1 min (with a search for the band edges over many further k-points) on 16 vCPUs.", "Together these used 2.7 vCPU-hours."]}}